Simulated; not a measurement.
{"film": "amorphous In–Ga oxide (In:Ga = 1:2)", "defect": "one added H", "series": "Added H atoms in amorphous In–Ga oxide (In:Ga = 1:2), from site to site", "method": "Plane-wave PAW DFT in our DFT code, at the one k-point (¼, ¼, ¼) and at the film's own fixed lattice. r²SCAN found the structures, with the middle of a smooth cutoff at 330 eV in the searches and then at 540 eV. HSE06, DD-PBE0 and HISS are single points at those structures, at 510 eV. DD-PBE0 has 1/ε∞ = 0.284 of exact exchange, by the film's calculated ε∞, and HISS is a double range-separated hybrid. An even number of electrons was relaxed without spin, and then tested for a lower magnetic state in r²SCAN, but in the hybrids only at saddles with a narrow gap. \"HSE06, relaxed\" is no single point, but has each structure converged again in HSE06. At each charge DFT relaxed starting structures about the site, and for a full shell that stayed there a learned potential proposed more. The lowest form at the site was taken, which needn't be the lowest in the cell. Where hops were searched, it then settled, step by step, into any lower minimum that it reaches with its electrons kept, either over less than 0.2 eV or, if that minimum is no hop away, by a way no higher than its lowest hop. Values are for the settled form unless they say otherwise. H was searched throughout one sphere, of radius 3.5 Å about an O, so its forms lie at different places. At +1 it's a hydroxyl. At −1 it was searched as H⁻ on metal, and separately as a hydroxyl beside two electrons that metals trap within 4.2 Å of the H, and a level takes the lower of those in each method unless it says otherwise. That second search mostly began by drawing two metals together as the O between them made way. It had no learned potential, hops or settling, so how fast its form arises is unknown, and charge 0 wasn't started from it. A formation energy has the Fermi level at the conduction edge, counts O from ½O₂ and H from ½H₂ at rest, and has Kumagai and Oba's correction for a charge's images. A level (q/q′) is the Fermi level at which those charges tie. Levels are counted from the same method's conduction edge in the perfect cell, with its atoms at rest, so a negative one is in the gap and a positive one in the band. That edge is at Γ, from a 2×2×2 mesh. Electrons that spread over more than a quarter of the atoms are the band's, and give no value. Atoms' shares and charges, lengths and harmonic wavenumbers are r²SCAN's. A free energy adds the ideal gas and three modes for each atom that comes or goes, and no other change in the film's vibrations or edges. To see whether the glass itself had relaxed, each full shell's form was undone, with any missing O put back in the best of up to 25 holes. A form one hop away wasn't, and may include such a gain. It's the end of one of the lowest few hops, and others may end lower. In, Ga and Zn count as bonded to O within 2.65, 2.35 and 2.5 Å, and to H within 2.45, 2.2 and 2.25. A bond to O is broken or made if it passes that by 0.15 Å on both sides. Coordinates are in Å from the O, the vacant site, the H or the middle of two H.", "film's_making": "The film is modelled by 8 cubic, periodic and stoichiometric cells of 180 atoms, with no surface and no hydrogen of their own. A learned potential cooled each from a melt, at 10 K/ps from 1,900 to 700 K, at no pressure. r²SCAN relaxed the cells to zero pressure, though a cube keeps a shear stress of about 1 GPa, and aged them: it put a vacancy (neutral, and +2) or a proton at each O, or a hydride beside each metal atom, relaxed, undid that and relaxed again, and kept any form that was over 0.04 eV lower with no O–O or metal–metal bond. A wider search can still find lower ones. A sputtered or ALD film isn't made so, and its structure may differ.", "known_errors": "At 34 sites r²SCAN's search was repeated with twice the effort and another seed. Of their 60 forms, 49 kept their energy within 0.05 eV. Seven came out lower, by up to 0.4 eV (about 30% of r²SCAN's gap), and four higher, by up to 0.75. Forms in five compositions were relaxed again in cells eight times as large, in r²SCAN at the lower cutoff and with no new search. Some bare vacancies then gave their electrons to the band, and fell by 0.4 to 1.5 eV (30% of r²SCAN's gap or more), so the small cell can hold forms that a film wouldn't. They were all three neutral ones whose filled level lay within 0.3 eV of the conduction edge, three of 13 from there to 0.7, and seven of nine at +1 within 0.6, but none of 13 deeper forms. With electrons kept at the defect, 39 levels moved by 0.05 eV (root mean square; 4% of that gap), and 81 formation energies by 0.06, but 20 others, in which more than five atoms move over 0.5 Å, by 0.18 (15%). At the same structures, 16 r²SCAN levels differed in VASP by 0.04 eV, and 40 formation energies by 0.07 (root mean squares; 3 and 5% of the gap). From each method's conduction edge, 29 levels lay on average 0.57 eV higher in r²SCAN than in the RPA with G₀W₀'s edge, and 0.40 higher in HSE06 (19 and 14% of G₀W₀'s gap). DD-PBE0's and HISS's differed from the RPA's by 2 and 5% of it (root mean squares), though their gaps are 17% wider. Those tests were made before the hydroxyl was searched at −1. With about twice the starts its energy stayed within 0.05 eV at 17 of 24 sites, fell at six, by up to 0.3 eV (about 25% of r²SCAN's gap), and rose at one, by 0.4. A site then also starts from the whole cell's other minima, which lowered about one in eight, by a median of 0.3 eV and up to 1.2. Others may be missed by as much. In cells eight times as large, 20 forms with two electrons trapped beside one H were relaxed again too. Five of the nine whose filled level lay over r²SCAN's conduction edge or within 0.3 eV of it gave them to the band, but none of 11 deeper ones. With their electrons kept, their levels moved by 0.05 eV (root mean square; 3% of r²SCAN's gap). With the hydroxyl, 13 r²SCAN levels differed in VASP by 0.02 eV (2% of the gap), and 11 lay on average 0.57 eV over the RPA's, HSE06's 0.36 over, DD-PBE0's 0.04 under and HISS's 0.06 over (19, 12, 1 and 2% of G₀W₀'s gap). The correction for images puts its whole charge at the H, which by a model of two point charges lowers its level by about 0.02 eV.", "lab_check": "We found no measured thermodynamic level or formation energy of this defect in an amorphous film, so those and their trends with composition are unchecked. r²SCAN and HSE06 make H a shallow donor in crystalline ZnO, In₂O₃ and β-Ga₂O₃, as H or muonium is observed to be, while DD-PBE0 and HISS put its (+1/−1) level 0.3 eV under β-Ga₂O₃'s conduction edge. In dense amorphous InGaZnO₄ each method makes the lowest H⁺ stabler than the lowest H⁻ up to the conduction edge, in all eight cells, and in HSE06 no neutral atom was stable at any of 58 sites, as measured carriers and muons imply. A hydroxyl beside two trapped electrons, which was searched after that check, is stabler than the cell's lowest H⁺ at the edge in one of them in DD-PBE0 and HISS, and in none in r²SCAN or HSE06. With no bar set, H⁻'s filled level there (at the 50 or so sites where it stood out from the valence band) was on average 27% shallower in HSE06 than a measured state that grows with H but may be OH's, and 3 to 6% deeper in HISS and DD-PBE0. Five of hydrogen's harmonic wavenumbers in crystalline ZnO and In₂O₃ were 5.3% from measured ones in r²SCAN (root mean square, with the stretches' anharmonicity taken out), which just misses our bar of 5%. HSE06's gap of amorphous InGaZnO₄ is 21% under measured ones, and DD-PBE0's and HISS's are 8 to 9% over.", "cell": {"atoms": "In24 Ga48 O108", "side_Å": 13.18, "film's_density_g/cm³": 5.82}, "site": "cell 8, site 115, an O that was chosen at random, apart from its cell's others", "cell's_gap_eV": {"r²SCAN": 1.74, "HSE06": 2.8, "DD-PBE0": 3.84, "HISS": 3.78, "HSE06, relaxed": 2.84}, "calculated_static_permittivity_in_the_correction": 12.8, "charges": [{"charge": "+1", "starting_structures": "60, of which 7 went to another place or bonding", "hydrogen_is": "a hydroxyl", "hydrogen": [{"nearest_O_Å": 1.013, "next_O_Å": 1.65, "between_those_O_Å": 2.66, "nearest_O's_metals": "Ga at 1.85 Å (4 O), In at 2.35 Å (6 O), In at 2.49 Å (6 O)", "Bader_charge_e": 0.65}], "from_the_chosen_site_Å": 2.83, "film's_change": {"furthest_move": "O by 0.45 Å", "bonds_broken": "1 Ga–O"}, "atoms_within_3.5_Å_xyz": "H 0.00 0.00 0.00; O -0.01 -1.01 0.09; O 0.28 1.63 -0.02; Ga -1.06 -1.86 -1.17; O 1.56 -0.69 2.19; In 2.21 -1.70 0.44; O -2.27 -0.59 -1.57; Ga 2.04 1.96 -0.32; O 2.96 0.36 -0.32; In -0.18 -1.70 2.47; Ga -0.81 2.86 -0.78; O 1.50 -0.04 -3.00", "H's_wavenumbers_cm⁻¹": [2831, 1190, 1043], "formation_energy_eV": {"r²SCAN": -1.16, "HSE06": -1.04, "DD-PBE0": -0.63, "HISS": -0.78, "HSE06, relaxed": -1.04}, "of_which_the_images'_correction_in_r²SCAN_eV": 0.1, "to_add_for_a_free_energy_eV": {"for its H, against 0.05 bar of H₂": {"100 °C": 0.43, "250 °C": 0.56}}}, {"charge": "0", "searched_without": "any start from the hydroxyl beside trapped electrons, which with one electron may be a form too, and the lowest", "starting_structures": "2, of which 1 trapped their charge elsewhere in the film and 1 gave electrons to the conduction band", "no_form": "r²SCAN found none here, and the hybrids weren't tried."}, {"charge": "−1", "searched_as": "H⁻ on metal", "starting_structures": "45, of which 10 went to another place or bonding and 8 gave electrons to the conduction band", "hydrogen_is": "H on metal", "hydrogen": [{"nearest_O_Å": 2.506, "its_metals": "Ga at 1.80 Å (4 O), In at 2.09 Å (5 O), In at 2.38 Å (5 O)", "Bader_charge_e": -0.49}], "from_the_chosen_site_Å": 3.08, "film's_change": {"furthest_move": "O by 1.79 Å", "move_over_0.5_Å": "1 O", "bonds_broken": "1 In–O", "bonds_made": "1 Ga–O"}, "atoms_within_3.5_Å_xyz": "H 0.00 0.00 0.00; Ga 0.05 -0.75 -1.63; In 0.78 -0.46 1.89; In -2.11 0.00 1.11; O -1.07 0.66 -2.17; O -0.96 -1.60 1.72; O 1.69 -1.64 -1.25; O 2.45 0.62 1.25; O -1.01 -2.28 -1.44; O -0.76 1.03 2.71; O -2.46 1.81 0.22; O 2.07 -2.15 1.19; In 3.25 -0.75 -0.19; O 1.37 3.01 -0.65", "H's_wavenumbers_cm⁻¹": [1212, 881, 735], "highest_filled_Kohn–Sham_level_with_over_8%_on_H,_where_near_or_over_the_valence_edge_eV": {"r²SCAN": -1.63, "HSE06": -2.46, "DD-PBE0": -3.46, "HISS": -3.29, "HSE06, relaxed": -2.52}, "formation_energy_eV": {"r²SCAN": 0.9, "HSE06": 0.85, "DD-PBE0": 0.44, "HISS": 0.66, "HSE06, relaxed": 0.81}, "of_which_the_images'_correction_in_r²SCAN_eV": 0.12, "to_add_for_a_free_energy_eV": {"for its H, against 0.05 bar of H₂": {"100 °C": 0.29, "250 °C": 0.41}}}, {"charge": "−1", "searched_as": "a hydroxyl beside two trapped electrons", "starting_structures": "97, of which 29 gave electrons to the conduction band, 17 went to another place or bonding and 7 trapped their charge elsewhere in the film", "hydrogen_is": "a hydroxyl", "hydrogen": [{"nearest_O_Å": 0.979, "next_O_Å": 2.08, "between_those_O_Å": 3.03, "nearest_O's_metals": "Ga at 1.96 Å (5 O), In at 2.18 Å (6 O), In at 2.60 Å (4 O)", "Bader_charge_e": 0.62}], "trapped_electrons": {"of_the_highest_filled_level": "Ga with 3 O has 20% (and gains 0.64 e), In with 4 O has 18% (and gains 0.55 e)", "closest_of_those_metals": "Ga–In at 2.54 Å, against 3.21 in the perfect film"}, "from_the_chosen_site_Å": 2.93, "film's_change": {"furthest_move": "O by 3.68 Å", "move_over_0.5_Å": "3 O and 1 In", "bonds_broken": "2 In–O and 2 Ga–O", "bonds_made": "1 In–O and 2 Ga–O"}, "atoms_within_3.5_Å_xyz": "H 0.00 0.00 0.00; O -0.24 -0.94 0.16; O 0.96 1.78 -0.47; Ga -0.24 -1.91 -1.54; O -1.43 -0.52 -2.07; In 0.42 -1.48 2.17; O 2.17 -0.49 1.52; O -2.80 0.56 0.42; Ga -2.60 0.87 -1.48; O -0.95 0.02 2.97; In -2.65 -1.45 0.95; Ga -0.12 3.00 -1.24; O 1.41 -2.81 -1.14; In 2.84 -1.83 0.01; O -1.92 2.65 -1.00", "H's_wavenumbers_cm⁻¹": [3507, 1055, 748], "trapped_electrons'_Kohn–Sham_level_eV": {"r²SCAN": -1.04, "HSE06": -1.76, "DD-PBE0": -2.71, "HISS": -2.42}, "formation_energy_eV": {"r²SCAN": 0.06, "HSE06": -0.1, "DD-PBE0": -0.51, "HISS": -0.3}, "of_which_the_images'_correction_in_r²SCAN_eV": 0.1, "to_add_for_a_free_energy_eV": {"for its H, against 0.05 bar of H₂": {"100 °C": 0.45}}, "relaxed_at_+1,_in_r²SCAN_at_the_lower_cutoff": {"over_the_form_given_at_+1_eV": 0.94, "film's_furthest_atom_from_its_first_place_Å": 2.62}}], "level_(+1/−1)_from_the_conduction_edge_eV": {"r²SCAN": 0.61, "HSE06": 0.47, "DD-PBE0": 0.06, "HISS": 0.24}, "that_level_with_each_form_at_−1_eV": {"searched as H⁻ on metal": {"r²SCAN": 1.03, "HSE06": 0.95, "DD-PBE0": 0.53, "HISS": 0.72, "HSE06, relaxed": 0.92}, "searched as a hydroxyl beside two trapped electrons": {"r²SCAN": 0.61, "HSE06": 0.47, "DD-PBE0": 0.06, "HISS": 0.24}}, "stable_charge_at_the_conduction_edge,_before_any_hop": {"r²SCAN": "+1", "HSE06": "+1", "DD-PBE0": "+1", "HISS": "+1"}, "those_methods_agree_on_it": true, "notes": ["In the first form at −1, the film doesn't go back once the defect is undone, but in r²SCAN stays 0.36 eV over where it began.", "In the second form at −1, relaxing in HSE06 led to another structure, with a move of 0.7 Å, so that has no value.", "In the second form at −1, the film doesn't go back once the defect is undone, but in r²SCAN stays 1.54 eV over where it began."], "note_on_the_runs": "A run of rough relaxations has up to four, with the time of all and the steps of the longest.", "run_times": ["rough r²SCAN relaxations of a search, in our DFT code, 31 runs (180 to 181 atoms): 48 to 609 s each on 8 vCPUs (AMD EPYC).", "relaxations with a learned potential, and not DFT, 2 runs (181 atoms): 7 s each on one shared H100.", "r²SCAN relaxation and single point, in our DFT code, 6 runs (180 to 181 atoms): 217 to 560 s each on 8 vCPUs (AMD EPYC, Intel Xeon).", "single points in HSE06, DD-PBE0, HISS, with the search for lower states, in our DFT code, 2 runs (181 atoms): 1,489 to 2,055 s each on 16 vCPUs (Intel Xeon).", "HSE06 relaxation and single point, in our DFT code (181 atoms): 1,401 s on 16 vCPUs (Intel Xeon).", "r²SCAN force constants by finite differences, in our DFT code, 3 runs (181 atoms): 203 to 379 s each on 8 vCPUs (AMD EPYC).", "rough r²SCAN relaxations of a search, in our DFT code, 29 runs (180 to 181 atoms): 120 to 2,753 s each on 4 vCPUs (AMD EPYC, Intel Xeon).", "HSE06 relaxation and single point, in our DFT code, 2 runs (181 atoms): 28 to 62 s each on one H100.", "the molecule H₂ in each method, in our DFT code (2 atoms): 43 s on one H200.", "single points in HSE06, DD-PBE0, HISS, with the search for lower states, in our DFT code (181 atoms): 45 s on one H100.", "single points in HSE06, DD-PBE0, HISS, with the search for lower states, in our DFT code (180 atoms): 38 s on one H200.", "HSE06 relaxation and single point, in our DFT code (180 atoms): 19 s on one H200.", "single points in r²SCAN, HSE06, DD-PBE0, HISS, with the search for lower states, in our DFT code (180 atoms): 131 s on one H200.", "single points in HSE06, with the search for lower states, in our DFT code (180 atoms): 2,797 s on 32 vCPUs (Intel Xeon)."]}